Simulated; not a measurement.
{"series": "exchange with a surface group, as the strain changes (reaction: SiH₄(g) + H* → SiH₃* + H₂(g); crystal: Si; face: (001)-2×1; cover of the other sites: H; at a surface Si atom)", "what_changes": "the strain", "about": "These values are gathered from the members' own records, and the series may have further members that aren't given here. A pair of members is compared in the methods that have both. The methods disagree on it if two put it in opposite orders, each by more than any stated margin, and it's otherwise too close to tell if one is within that margin. Signs are counted likewise. A percentage is null where the mean size is within the margin. Agreement between methods doesn't show that they're right.", "quantities": [{"quantity": "the barrier from the lowest earlier minimum on the surface to the saddle, in eV", "methods_and_checks": ["Plane-wave PAW DFT on slabs in the DFT code, with no zero-point terms. A learned potential proposed the structures, r²SCAN+rVV10 converged them, and any other method is a single point on those. This sort of step hasn't been checked against measurements. Where 17 of our saddles' energies from the gas were set against experiments, mostly for small molecules on silicon and metals, r²SCAN+rVV10 was off by 0.38 eV on average (70% of their mean size), and too low in 16. On the same structures the error was 0.30 eV (55%) in rev-vdW-DF2, 0.28 eV (51%) in RPBE. RPBE has no dispersion term, so can put a state that dispersion binds, as it does a large adsorbed molecule, far too high. The methods' agreement is therefore also counted without it. A value “on a cluster” is a hybrid's on the slab, corrected to the named method on a cluster that is cut from it, and so isn't independent of that hybrid's."], "members": [{"member": "strained by −3.0% in its plane", "r²SCAN+rVV10": 2.35, "CCSD(T) on a cluster": 2.55, "HSE06-D3(BJ)": 2.38, "rev-vdW-DF2": 2.24, "RPBE": 2.26, "ωB97M-V": 2.5}, {"member": "strained by −1.5% in its plane", "r²SCAN+rVV10": 2.39, "CCSD(T) on a cluster": 2.62, "HSE06-D3(BJ)": 2.45, "rev-vdW-DF2": 2.28, "RPBE": 2.2, "ωB97M-V": 2.56}, {"member": "none", "r²SCAN+rVV10": 2.4, "CCSD(T) on a cluster": 2.63, "HSE06-D3(BJ)": 2.47, "rev-vdW-DF2": 2.29, "RPBE": 2.2, "ωB97M-V": 2.57}, {"member": "strained by +1.5% in its plane", "r²SCAN+rVV10": 2.41, "CCSD(T) on a cluster": 2.64, "HSE06-D3(BJ)": 2.48, "rev-vdW-DF2": 2.31, "RPBE": 2.21, "ωB97M-V": 2.58}, {"member": "strained by +3.0% in its plane", "r²SCAN+rVV10": 2.32, "CCSD(T) on a cluster": 2.52, "HSE06-D3(BJ)": 2.33, "rev-vdW-DF2": 2.21, "RPBE": 2.34, "ωB97M-V": 2.46}], "agreement": {"margin": 0.03, "all methods but CCSD(T) on a cluster and RPBE": {"on_each_member's_sign": {"agree": 5, "disagree": 0}, "on_each_pair's_order": {"agree": 6, "disagree": 0, "too_close_to_tell": 4}}, "all methods": {"on_each_member's_sign": {"agree": 5, "disagree": 0}, "on_each_pair's_order": {"agree": 0, "disagree": 7, "too_close_to_tell": 3}}, "HSE06-D3(BJ) against r²SCAN+rVV10": {"on_each_member's_sign": {"agree": 5, "disagree": 0}, "on_each_pair's_order": {"agree": 6, "disagree": 0, "too_close_to_tell": 4}, "mean_difference": 0.048, "mean_absolute_difference_as_percent_of_the_mean_size": 2.0, "mean_absolute_difference_in_changes_between_members_as_percent_of_their_mean_size": 69.6}, "rev-vdW-DF2 against r²SCAN+rVV10": {"on_each_member's_sign": {"agree": 5, "disagree": 0}, "on_each_pair's_order": {"agree": 6, "disagree": 0, "too_close_to_tell": 4}, "mean_difference": -0.108, "mean_absolute_difference_as_percent_of_the_mean_size": 4.5, "mean_absolute_difference_in_changes_between_members_as_percent_of_their_mean_size": 8.7}, "ωB97M-V against r²SCAN+rVV10": {"on_each_member's_sign": {"agree": 5, "disagree": 0}, "on_each_pair's_order": {"agree": 6, "disagree": 0, "too_close_to_tell": 4}, "mean_difference": 0.16, "mean_absolute_difference_as_percent_of_the_mean_size": 6.7, "mean_absolute_difference_in_changes_between_members_as_percent_of_their_mean_size": 34.8}, "CCSD(T) on a cluster against r²SCAN+rVV10": {"on_each_member's_sign": {"agree": 5, "disagree": 0}, "on_each_pair's_order": {"agree": 6, "disagree": 0, "too_close_to_tell": 4}, "mean_difference": 0.218, "mean_absolute_difference_as_percent_of_the_mean_size": 9.2, "mean_absolute_difference_in_changes_between_members_as_percent_of_their_mean_size": 39.1}, "RPBE against r²SCAN+rVV10": {"on_each_member's_sign": {"agree": 5, "disagree": 0}, "on_each_pair's_order": {"agree": 0, "disagree": 6, "too_close_to_tell": 4}, "mean_difference": -0.132, "mean_absolute_difference_as_percent_of_the_mean_size": 5.9, "mean_absolute_difference_in_changes_between_members_as_percent_of_their_mean_size": 239.1}}}, {"quantity": "the largest rise on the whole way from the reactants to the products, any desorption included, in eV", "methods_and_checks": ["Plane-wave PAW DFT on slabs in the DFT code, with no zero-point terms. A learned potential proposed the structures, r²SCAN+rVV10 converged them, and any other method is a single point on those. This sort of step hasn't been checked against measurements. Where 17 of our saddles' energies from the gas were set against experiments, mostly for small molecules on silicon and metals, r²SCAN+rVV10 was off by 0.38 eV on average (70% of their mean size), and too low in 16. On the same structures the error was 0.30 eV (55%) in rev-vdW-DF2, 0.28 eV (51%) in RPBE. RPBE has no dispersion term, so can put a state that dispersion binds, as it does a large adsorbed molecule, far too high. The methods' agreement is therefore also counted without it. A value “on a cluster” is a hybrid's on the slab, corrected to the named method on a cluster that is cut from it, and so isn't independent of that hybrid's."], "members": [{"member": "strained by −3.0% in its plane", "r²SCAN+rVV10": 2.35, "CCSD(T) on a cluster": 2.55, "HSE06-D3(BJ)": 2.38, "rev-vdW-DF2": 2.24, "RPBE": 2.37, "ωB97M-V": 2.5}, {"member": "strained by −1.5% in its plane", "r²SCAN+rVV10": 2.39, "CCSD(T) on a cluster": 2.62, "HSE06-D3(BJ)": 2.45, "rev-vdW-DF2": 2.28, "RPBE": 2.38, "ωB97M-V": 2.56}, {"member": "none", "r²SCAN+rVV10": 2.4, "CCSD(T) on a cluster": 2.63, "HSE06-D3(BJ)": 2.47, "rev-vdW-DF2": 2.29, "RPBE": 2.38, "ωB97M-V": 2.57}, {"member": "strained by +1.5% in its plane", "r²SCAN+rVV10": 2.41, "CCSD(T) on a cluster": 2.64, "HSE06-D3(BJ)": 2.48, "rev-vdW-DF2": 2.31, "RPBE": 2.38, "ωB97M-V": 2.58}, {"member": "strained by +3.0% in its plane", "r²SCAN+rVV10": 2.32, "CCSD(T) on a cluster": 2.52, "HSE06-D3(BJ)": 2.33, "rev-vdW-DF2": 2.21, "RPBE": 2.5, "ωB97M-V": 2.46}], "agreement": {"margin": 0.03, "all methods but CCSD(T) on a cluster and RPBE": {"on_each_member's_sign": {"agree": 5, "disagree": 0}, "on_each_pair's_order": {"agree": 6, "disagree": 0, "too_close_to_tell": 4}}, "all methods": {"on_each_member's_sign": {"agree": 5, "disagree": 0}, "on_each_pair's_order": {"agree": 0, "disagree": 4, "too_close_to_tell": 6}}, "HSE06-D3(BJ) against r²SCAN+rVV10": {"on_each_member's_sign": {"agree": 5, "disagree": 0}, "on_each_pair's_order": {"agree": 6, "disagree": 0, "too_close_to_tell": 4}, "mean_difference": 0.048, "mean_absolute_difference_as_percent_of_the_mean_size": 2.0, "mean_absolute_difference_in_changes_between_members_as_percent_of_their_mean_size": 69.6}, "rev-vdW-DF2 against r²SCAN+rVV10": {"on_each_member's_sign": {"agree": 5, "disagree": 0}, "on_each_pair's_order": {"agree": 6, "disagree": 0, "too_close_to_tell": 4}, "mean_difference": -0.108, "mean_absolute_difference_as_percent_of_the_mean_size": 4.5, "mean_absolute_difference_in_changes_between_members_as_percent_of_their_mean_size": 8.7}, "ωB97M-V against r²SCAN+rVV10": {"on_each_member's_sign": {"agree": 5, "disagree": 0}, "on_each_pair's_order": {"agree": 6, "disagree": 0, "too_close_to_tell": 4}, "mean_difference": 0.16, "mean_absolute_difference_as_percent_of_the_mean_size": 6.7, "mean_absolute_difference_in_changes_between_members_as_percent_of_their_mean_size": 34.8}, "CCSD(T) on a cluster against r²SCAN+rVV10": {"on_each_member's_sign": {"agree": 5, "disagree": 0}, "on_each_pair's_order": {"agree": 6, "disagree": 0, "too_close_to_tell": 4}, "mean_difference": 0.218, "mean_absolute_difference_as_percent_of_the_mean_size": 9.2, "mean_absolute_difference_in_changes_between_members_as_percent_of_their_mean_size": 39.1}, "RPBE against r²SCAN+rVV10": {"on_each_member's_sign": {"agree": 5, "disagree": 0}, "on_each_pair's_order": {"agree": 0, "disagree": 3, "too_close_to_tell": 7}, "mean_difference": 0.028, "mean_absolute_difference_as_percent_of_the_mean_size": 2.2, "mean_absolute_difference_in_changes_between_members_as_percent_of_their_mean_size": 200.0}}}, {"quantity": "the saddle's energy from the gas, in eV", "methods_and_checks": ["Plane-wave PAW DFT on slabs in the DFT code, with no zero-point terms. A learned potential proposed the structures, r²SCAN+rVV10 converged them, and any other method is a single point on those. This sort of step hasn't been checked against measurements. Where 17 of our saddles' energies from the gas were set against experiments, mostly for small molecules on silicon and metals, r²SCAN+rVV10 was off by 0.38 eV on average (70% of their mean size), and too low in 16. On the same structures the error was 0.30 eV (55%) in rev-vdW-DF2, 0.28 eV (51%) in RPBE. RPBE has no dispersion term, so can put a state that dispersion binds, as it does a large adsorbed molecule, far too high. The methods' agreement is therefore also counted without it. A value “on a cluster” is a hybrid's on the slab, corrected to the named method on a cluster that is cut from it, and so isn't independent of that hybrid's."], "members": [{"member": "strained by −3.0% in its plane", "r²SCAN+rVV10": 2.21, "CCSD(T) on a cluster": 2.37, "HSE06-D3(BJ)": 2.17, "rev-vdW-DF2": 2.1, "RPBE": 2.37, "ωB97M-V": 2.31}, {"member": "strained by −1.5% in its plane", "r²SCAN+rVV10": 2.21, "CCSD(T) on a cluster": 2.37, "HSE06-D3(BJ)": 2.17, "rev-vdW-DF2": 2.1, "RPBE": 2.38, "ωB97M-V": 2.31}, {"member": "none", "r²SCAN+rVV10": 2.21, "CCSD(T) on a cluster": 2.37, "HSE06-D3(BJ)": 2.17, "rev-vdW-DF2": 2.09, "RPBE": 2.38, "ωB97M-V": 2.31}, {"member": "strained by +1.5% in its plane", "r²SCAN+rVV10": 2.21, "CCSD(T) on a cluster": 2.37, "HSE06-D3(BJ)": 2.17, "rev-vdW-DF2": 2.09, "RPBE": 2.38, "ωB97M-V": 2.3}, {"member": "strained by +3.0% in its plane", "r²SCAN+rVV10": 2.11, "CCSD(T) on a cluster": 2.24, "HSE06-D3(BJ)": 2.02, "rev-vdW-DF2": 1.99, "RPBE": 2.5, "ωB97M-V": 2.17}], "agreement": {"margin": 0.03, "all methods but CCSD(T) on a cluster and RPBE": {"on_each_member's_sign": {"agree": 5, "disagree": 0}, "on_each_pair's_order": {"agree": 4, "disagree": 0, "too_close_to_tell": 6}}, "all methods": {"on_each_member's_sign": {"agree": 5, "disagree": 0}, "on_each_pair's_order": {"agree": 0, "disagree": 4, "too_close_to_tell": 6}}, "HSE06-D3(BJ) against r²SCAN+rVV10": {"on_each_member's_sign": {"agree": 5, "disagree": 0}, "on_each_pair's_order": {"agree": 4, "disagree": 0, "too_close_to_tell": 6}, "mean_difference": -0.05, "mean_absolute_difference_as_percent_of_the_mean_size": 2.3, "mean_absolute_difference_in_changes_between_members_as_percent_of_their_mean_size": 50.0}, "rev-vdW-DF2 against r²SCAN+rVV10": {"on_each_member's_sign": {"agree": 5, "disagree": 0}, "on_each_pair's_order": {"agree": 4, "disagree": 0, "too_close_to_tell": 6}, "mean_difference": -0.116, "mean_absolute_difference_as_percent_of_the_mean_size": 5.3, "mean_absolute_difference_in_changes_between_members_as_percent_of_their_mean_size": 15.0}, "ωB97M-V against r²SCAN+rVV10": {"on_each_member's_sign": {"agree": 5, "disagree": 0}, "on_each_pair's_order": {"agree": 4, "disagree": 0, "too_close_to_tell": 6}, "mean_difference": 0.09, "mean_absolute_difference_as_percent_of_the_mean_size": 4.1, "mean_absolute_difference_in_changes_between_members_as_percent_of_their_mean_size": 45.0}, "CCSD(T) on a cluster against r²SCAN+rVV10": {"on_each_member's_sign": {"agree": 5, "disagree": 0}, "on_each_pair's_order": {"agree": 4, "disagree": 0, "too_close_to_tell": 6}, "mean_difference": 0.154, "mean_absolute_difference_as_percent_of_the_mean_size": 7.0, "mean_absolute_difference_in_changes_between_members_as_percent_of_their_mean_size": 30.0}, "RPBE against r²SCAN+rVV10": {"on_each_member's_sign": {"agree": 5, "disagree": 0}, "on_each_pair's_order": {"agree": 0, "disagree": 4, "too_close_to_tell": 6}, "mean_difference": 0.212, "mean_absolute_difference_as_percent_of_the_mean_size": 9.7, "mean_absolute_difference_in_changes_between_members_as_percent_of_their_mean_size": 230.0}}}, {"quantity": "the adsorption energy, in eV", "methods_and_checks": ["Plane-wave PAW DFT on slabs in the DFT code, with no zero-point terms. A learned potential proposed the structures, r²SCAN+rVV10 converged them, and any other method is a single point on those. This sort of step hasn't been checked against measurements. Where 17 of our saddles' energies from the gas were set against experiments, mostly for small molecules on silicon and metals, r²SCAN+rVV10 was off by 0.38 eV on average (70% of their mean size), and too low in 16. On the same structures the error was 0.30 eV (55%) in rev-vdW-DF2, 0.28 eV (51%) in RPBE. RPBE has no dispersion term, so can put a state that dispersion binds, as it does a large adsorbed molecule, far too high. The methods' agreement is therefore also counted without it. A value “on a cluster” is a hybrid's on the slab, corrected to the named method on a cluster that is cut from it, and so isn't independent of that hybrid's."], "members": [{"member": "strained by −3.0% in its plane", "r²SCAN+rVV10": -0.14, "CCSD(T) on a cluster": -0.18, "HSE06-D3(BJ)": -0.21, "rev-vdW-DF2": -0.14, "RPBE": 0.11, "ωB97M-V": -0.19}, {"member": "strained by −1.5% in its plane", "r²SCAN+rVV10": -0.18, "CCSD(T) on a cluster": -0.24, "HSE06-D3(BJ)": -0.28, "rev-vdW-DF2": -0.19, "RPBE": 0.18, "ωB97M-V": -0.25}, {"member": "none", "r²SCAN+rVV10": -0.19, "CCSD(T) on a cluster": -0.26, "HSE06-D3(BJ)": -0.3, "rev-vdW-DF2": -0.2, "RPBE": 0.18, "ωB97M-V": -0.27}, {"member": "strained by +1.5% in its plane", "r²SCAN+rVV10": -0.2, "CCSD(T) on a cluster": -0.27, "HSE06-D3(BJ)": -0.31, "rev-vdW-DF2": -0.21, "RPBE": 0.17, "ωB97M-V": -0.28}, {"member": "strained by +3.0% in its plane", "r²SCAN+rVV10": -0.21, "CCSD(T) on a cluster": -0.28, "HSE06-D3(BJ)": -0.31, "rev-vdW-DF2": -0.22, "RPBE": 0.16, "ωB97M-V": -0.29}], "agreement": {"margin": 0.03, "all methods but CCSD(T) on a cluster and RPBE": {"on_each_member's_sign": {"agree": 5, "disagree": 0}, "on_each_pair's_order": {"agree": 4, "disagree": 0, "too_close_to_tell": 6}}, "all methods": {"on_each_member's_sign": {"agree": 0, "disagree": 5}, "on_each_pair's_order": {"agree": 0, "disagree": 4, "too_close_to_tell": 6}}, "HSE06-D3(BJ) against r²SCAN+rVV10": {"on_each_member's_sign": {"agree": 5, "disagree": 0}, "on_each_pair's_order": {"agree": 4, "disagree": 0, "too_close_to_tell": 6}, "mean_difference": -0.098, "mean_absolute_difference_as_percent_of_the_mean_size": 53.3, "mean_absolute_difference_in_changes_between_members_as_percent_of_their_mean_size": 56.3}, "rev-vdW-DF2 against r²SCAN+rVV10": {"on_each_member's_sign": {"agree": 5, "disagree": 0}, "on_each_pair's_order": {"agree": 4, "disagree": 0, "too_close_to_tell": 6}, "mean_difference": -0.008, "mean_absolute_difference_as_percent_of_the_mean_size": 4.3, "mean_absolute_difference_in_changes_between_members_as_percent_of_their_mean_size": 12.5}, "ωB97M-V against r²SCAN+rVV10": {"on_each_member's_sign": {"agree": 5, "disagree": 0}, "on_each_pair's_order": {"agree": 4, "disagree": 0, "too_close_to_tell": 6}, "mean_difference": -0.072, "mean_absolute_difference_as_percent_of_the_mean_size": 39.1, "mean_absolute_difference_in_changes_between_members_as_percent_of_their_mean_size": 43.8}, "CCSD(T) on a cluster against r²SCAN+rVV10": {"on_each_member's_sign": {"agree": 5, "disagree": 0}, "on_each_pair's_order": {"agree": 4, "disagree": 0, "too_close_to_tell": 6}, "mean_difference": -0.062, "mean_absolute_difference_as_percent_of_the_mean_size": 33.7, "mean_absolute_difference_in_changes_between_members_as_percent_of_their_mean_size": 43.8}, "RPBE against r²SCAN+rVV10": {"on_each_member's_sign": {"agree": 0, "disagree": 5}, "on_each_pair's_order": {"agree": 0, "disagree": 4, "too_close_to_tell": 6}, "mean_difference": 0.344, "mean_absolute_difference_as_percent_of_the_mean_size": 187.0, "mean_absolute_difference_in_changes_between_members_as_percent_of_their_mean_size": 156.3}}}, {"quantity": "the reaction energy, in eV", "methods_and_checks": ["Plane-wave PAW DFT on slabs in the DFT code, with no zero-point terms. A learned potential proposed the structures, r²SCAN+rVV10 converged them, and any other method is a single point on those. This sort of step hasn't been checked against measurements. Where 17 of our saddles' energies from the gas were set against experiments, mostly for small molecules on silicon and metals, r²SCAN+rVV10 was off by 0.38 eV on average (70% of their mean size), and too low in 16. On the same structures the error was 0.30 eV (55%) in rev-vdW-DF2, 0.28 eV (51%) in RPBE. RPBE has no dispersion term, so can put a state that dispersion binds, as it does a large adsorbed molecule, far too high. The methods' agreement is therefore also counted without it. A value “on a cluster” is a hybrid's on the slab, corrected to the named method on a cluster that is cut from it, and so isn't independent of that hybrid's."], "members": [{"member": "strained by −3.0% in its plane", "r²SCAN+rVV10": -0.16, "CCSD(T) on a cluster": -0.13, "HSE06-D3(BJ)": -0.27, "rev-vdW-DF2": -0.2, "RPBE": 0.06, "ωB97M-V": -0.09}, {"member": "strained by −1.5% in its plane", "r²SCAN+rVV10": -0.16, "CCSD(T) on a cluster": -0.14, "HSE06-D3(BJ)": -0.28, "rev-vdW-DF2": -0.21, "RPBE": 0.02, "ωB97M-V": -0.09}, {"member": "none", "r²SCAN+rVV10": -0.17, "CCSD(T) on a cluster": -0.14, "HSE06-D3(BJ)": -0.28, "rev-vdW-DF2": -0.21, "RPBE": 0.02, "ωB97M-V": -0.09}, {"member": "strained by +1.5% in its plane", "r²SCAN+rVV10": -0.17, "CCSD(T) on a cluster": -0.14, "HSE06-D3(BJ)": -0.28, "rev-vdW-DF2": -0.21, "RPBE": 0.01, "ωB97M-V": -0.09}, {"member": "strained by +3.0% in its plane", "r²SCAN+rVV10": -0.17, "CCSD(T) on a cluster": -0.14, "HSE06-D3(BJ)": -0.27, "rev-vdW-DF2": -0.21, "RPBE": 0.01, "ωB97M-V": -0.09}], "agreement": {"margin": 0.03, "all methods but CCSD(T) on a cluster and RPBE": {"on_each_member's_sign": {"agree": 5, "disagree": 0}, "on_each_pair's_order": {"agree": 0, "disagree": 0, "too_close_to_tell": 10}}, "all methods": {"on_each_member's_sign": {"agree": 0, "disagree": 1, "too_close_to_tell": 4}, "on_each_pair's_order": {"agree": 0, "disagree": 0, "too_close_to_tell": 10}}, "HSE06-D3(BJ) against r²SCAN+rVV10": {"on_each_member's_sign": {"agree": 5, "disagree": 0}, "on_each_pair's_order": {"agree": 0, "disagree": 0, "too_close_to_tell": 10}, "mean_difference": -0.11, "mean_absolute_difference_as_percent_of_the_mean_size": 66.3, "mean_absolute_difference_in_changes_between_members_as_percent_of_their_mean_size": null}, "rev-vdW-DF2 against r²SCAN+rVV10": {"on_each_member's_sign": {"agree": 5, "disagree": 0}, "on_each_pair's_order": {"agree": 0, "disagree": 0, "too_close_to_tell": 10}, "mean_difference": -0.042, "mean_absolute_difference_as_percent_of_the_mean_size": 25.3, "mean_absolute_difference_in_changes_between_members_as_percent_of_their_mean_size": null}, "ωB97M-V against r²SCAN+rVV10": {"on_each_member's_sign": {"agree": 5, "disagree": 0}, "on_each_pair's_order": {"agree": 0, "disagree": 0, "too_close_to_tell": 10}, "mean_difference": 0.076, "mean_absolute_difference_as_percent_of_the_mean_size": 45.8, "mean_absolute_difference_in_changes_between_members_as_percent_of_their_mean_size": null}, "CCSD(T) on a cluster against r²SCAN+rVV10": {"on_each_member's_sign": {"agree": 5, "disagree": 0}, "on_each_pair's_order": {"agree": 0, "disagree": 0, "too_close_to_tell": 10}, "mean_difference": 0.028, "mean_absolute_difference_as_percent_of_the_mean_size": 16.9, "mean_absolute_difference_in_changes_between_members_as_percent_of_their_mean_size": null}, "RPBE against r²SCAN+rVV10": {"on_each_member's_sign": {"agree": 0, "disagree": 1, "too_close_to_tell": 4}, "on_each_pair's_order": {"agree": 0, "disagree": 0, "too_close_to_tell": 10}, "mean_difference": 0.19, "mean_absolute_difference_as_percent_of_the_mean_size": 114.5, "mean_absolute_difference_in_changes_between_members_as_percent_of_their_mean_size": null}}}]}